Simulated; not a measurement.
{"material": "amorphous Ho₂O₃ on Ge", "family": "amorphous insulators on silicon, germanium and other cubic channels", "design": {"channel": "Ge", "host": "Ho", "guest": null, "share": 0.3, "nitrogen": 0}, "what": "one periodic stack of amorphous Ho₂O₃ and Ge(001), with two interfaces", "formula": "Ho48Ge88O88", "method": "A stack is periodic, with two abrupt interfaces on Ge(001), and has no native oxide, interlayer, hydrogen or fixed charge. The insulator has just enough extra anions to take the electrons of the faces' cut bonds. The insulator was melted and quenched between the faces by the learned potential PET-MAD, with every mass set to 25 u, under restraints that keep the channel whole, its back bonds free of anions, the anions apart and the film unpolarised. Then r²SCAN relaxed it for up to about eight steps at one k-point, with the channel's inner planes held, and lined up the two sides by the potentials at their atoms. The insulator's edges are medians over 6 cells of the glass alone, which PET-MAD quenched and r²SCAN relaxed. They are from PBE0 with 1/ε∞ of exact exchange, in one snapshot of PET-MAD's zero-point and 300 K vibrations. The channel's edges are HSE06's at r²SCAN's lattice, with the valence edge raised as spin–orbit coupling raises r²SCAN's. The code is our DFT code, but for the channel's lattice and spin–orbit shift and the glass's ε∞, which are VASP's.", "check_against_measurements": {"summary": "This method failed its check, against internal photoemission from one group on 12 channels and photoemission from seven groups on silicon. Between channels, a change in the insulator's conduction edge over the channel's valence edge was 0.68 eV off (root mean square), where 0.5 was allowed and predicting no change gives 0.70. A change of insulator was 0.69 eV off for electrons, against 0.64, and 0.87 for holes, against 0.92. Without silica, both were about twice as far off as predicting no change. Against internal photoemission, the conduction edges of insulators other than silica lay 0.5 eV too low on silicon, on average, and 0.5 eV too high on germanium. Barriers for holes were 0.7 eV too high on average, and Al₂O₃'s and HfO₂'s on silicon 0.9 to 2.3 eV too high. Nine of the alloy channels weren't compared, SiGe among them. The channel's gap, which the barrier for electrons subtracts, is unchecked, as are the density, the permittivity and the bonds.", "properties": {}}, "known_limit": "Where our DFT code holds a lanthanide's 4f shell in the core, it uses pslibrary's PAW files with an added f projector. That projector was set by agreement with VASP, so a repeat in VASP isn't wholly independent.", "caveats": ["The potential feels no long-range field, and it sets where the ions near the interface end up, and so the interface's dipole. Melting eight pairs again in r²SCAN moved their mean barriers by up to 0.7 eV, and the standard errors leave that out.", "A stack has a gap if r²SCAN gives it over 0.3 eV at its one k-point. The others are averaged in, and the mean is unsound if they are the majority.", "The learned potential treated Ho as Y. DFT has Ho with its 4f shell in the core, so the edges leave out any 4f levels.", "By our own rule, a cell is partly crystallised if its cations' strongest Bragg peak is over half a perfect crystal's. Glassy ones have 0.15 to 0.4 of it, and some lie between.", "The hybrid's gaps of these glasses can miss those of real films by about 2 eV either way. Silica's is 9.9 eV against a measured 8.9 (Afanas'ev and Stesmans, 2000)."], "this_stack": {"electron_barrier_ev": 2.534, "hole_barrier_ev": 2.092, "r2scan_gap_at_one_k_point_ev": 0.039}, "mean_of_all_stacks": {"electron_barrier_ev": 2.266, "hole_barrier_ev": 2.36, "percent_with_a_gap": 90.0}, "partly_crystallised": false, "strongest_bragg_peak_of_the_cations": 0.271, "mean_atom_of_the_channel_faces": {"bonds_to_insulator_anions": 1.938, "bonds_to_insulator_cations": 0.0, "bonds_along_the_face": 0.125, "share_with_under_four_bonds": 0.0}, "largest_force_left_ev_angstrom": 0.116, "quench_ps": 13.8, "structure_from_learned_potential": {"lattice_angstrom": [[11.361, 0.0, 0.0], [0.0, 11.361, 0.0], [0.0, 0.0, 31.74]], "sites_fractional": [["Ge", 0.982, 0.9747, 0.4485], ["Ge", 0.2664, 0.2724, 0.4415], ["Ge", 0.0101, 0.5208, 0.4487], ["Ge", 0.2415, 0.7166, 0.4501], ["Ge", 0.5018, 0.0231, 0.4499], ["Ge", 0.7251, 0.2177, 0.4518], ["Ge", 0.4752, 0.4797, 0.4468], ["Ge", 0.7698, 0.7707, 0.4569], ["Ge", 0.1192, 0.3829, 0.4018], ["Ge", 0.3775, 0.1285, 0.3999], ["Ge", 0.1297, 0.8666, 0.4062], ["Ge", 0.3733, 0.6186, 0.4008], ["Ge", 0.6258, 0.3693, 0.4061], ["Ge", 0.8702, 0.1183, 0.4046], ["Ge", 0.6232, 0.8754, 0.4099], ["Ge", 0.8717, 0.6352, 0.4062], ["Ge", 0.9967, 0.2479, 0.3596], ["Ge", 0.248, 0.9982, 0.3596], ["Ge", 0.0005, 0.7503, 0.3593], ["Ge", 0.2472, 0.4982, 0.3564], ["Ge", 0.5033, 0.2531, 0.3573], ["Ge", 0.7446, 0.9948, 0.3597], ["Ge", 0.5029, 0.7523, 0.3608], ["Ge", 0.7502, 0.5009, 0.3616], ["Ge", 0.125, 0.125, 0.3132], ["Ge", 0.375, 0.375, 0.3132], ["Ge", 0.125, 0.625, 0.3132], ["Ge", 0.375, 0.875, 0.3132], ["Ge", 0.625, 0.125, 0.3132], ["Ge", 0.875, 0.375, 0.3132], ["Ge", 0.625, 0.625, 0.3132], ["Ge", 0.875, 0.875, 0.3132], ["Ge", 0.0, 0.0, 0.2685], ["Ge", 0.25, 0.25, 0.2685], ["Ge", 0.0, 0.5, 0.2685], ["Ge", 0.25, 0.75, 0.2685], ["Ge", 0.5, 0.0, 0.2685], ["Ge", 0.75, 0.25, 0.2685], ["Ge", 0.5, 0.5, 0.2685], ["Ge", 0.75, 0.75, 0.2685], ["Ge", 0.125, 0.375, 0.2237], ["Ge", 0.375, 0.125, 0.2237], ["Ge", 0.125, 0.875, 0.2237], ["Ge", 0.375, 0.625, 0.2237], ["Ge", 0.625, 0.375, 0.2237], ["Ge", 0.875, 0.125, 0.2237], ["Ge", 0.625, 0.875, 0.2237], ["Ge", 0.875, 0.625, 0.2237], ["Ge", 0.0, 0.25, 0.179], ["Ge", 0.25, 0.0, 0.179], ["Ge", 0.0, 0.75, 0.179], ["Ge", 0.25, 0.5, 0.179], ["Ge", 0.5, 0.25, 0.179], ["Ge", 0.75, 0.0, 0.179], ["Ge", 0.5, 0.75, 0.179], ["Ge", 0.75, 0.5, 0.179], ["Ge", 0.125, 0.125, 0.1342], ["Ge", 0.375, 0.375, 0.1342], ["Ge", 0.125, 0.625, 0.1342], ["Ge", 0.375, 0.875, 0.1342], ["Ge", 0.625, 0.125, 0.1342], ["Ge", 0.875, 0.375, 0.1342], ["Ge", 0.625, 0.625, 0.1342], ["Ge", 0.875, 0.875, 0.1342], ["Ge", 0.0039, 0.9945, 0.0885], ["Ge", 0.258, 0.2418, 0.0926], ["Ge", 0.0005, 0.5012, 0.0876], ["Ge", 0.2519, 0.751, 0.0874], ["Ge", 0.5008, 0.0007, 0.0866], ["Ge", 0.7549, 0.2472, 0.0873], ["Ge", 0.4974, 0.5092, 0.0897], ["Ge", 0.7504, 0.7589, 0.0868], ["Ge", 0.1498, 0.3781, 0.0503], ["Ge", 0.3757, 0.1278, 0.042], ["Ge", 0.142, 0.8863, 0.0428], ["Ge", 0.3809, 0.6348, 0.039], ["Ge", 0.6286, 0.3865, 0.0482], ["Ge", 0.8843, 0.1196, 0.0416], ["Ge", 0.634, 0.8944, 0.0379], ["Ge", 0.884, 0.6398, 0.0427], ["Ge", 0.045, 0.2353, 0.0074], ["Ge", 0.2384, 0.0384, 0.9858], ["Ge", 0.034, 0.7432, 0.9969], ["Ge", 0.3145, 0.4483, 0.0054], ["Ge", 0.4761, 0.2947, 0.0067], ["Ge", 0.7567, 0.0224, 0.984], ["Ge", 0.5216, 0.7591, 0.9915], ["Ge", 0.7226, 0.5429, 0.0045], ["Ho", 0.3345, 0.5563, 0.6224], ["Ho", 0.5647, 0.211, 0.7121], ["Ho", 0.2134, 0.355, 0.8144], ["O", 0.9272, 0.6935, 0.7831], ["Ho", 0.2485, 0.3343, 0.6949], ["O", 0.5681, 0.0836, 0.6154], ["O", 0.7153, 0.8361, 0.7577], ["O", 0.6628, 0.3396, 0.6768], ["O", 0.1826, 0.3205, 0.8842], ["O", 0.9899, 0.8333, 0.9552], ["O", 0.5023, 0.8269, 0.9415], ["O", 0.7323, 0.36, 0.5799], ["O", 0.8802, 0.8782, 0.4748], ["Ho", 0.904, 0.3171, 0.8367], ["Ho", 0.5231, 0.8857, 0.6319], ["Ho", 0.9033, 0.5054, 0.7577], ["Ho", 0.6297, 0.8494, 0.8866], ["O", 0.7671, 0.719, 0.8793], ["O", 0.9667, 0.4102, 0.6269], ["O", 0.763, 0.9466, 0.9346], ["Ho", 0.5211, 0.8562, 0.7611], ["O", 0.9313, 0.4363, 0.8943], ["Ho", 0.3056, 0.9915, 0.7099], ["O", 0.5327, 0.3435, 0.7589], ["Ho", 0.9145, 0.8585, 0.8923], ["O", 0.02, 0.3371, 0.9665], ["O", 0.2219, 0.2602, 0.7563], ["O", 0.2942, 0.5394, 0.5533], ["Ho", 0.5251, 0.5258, 0.7294], ["O", 0.3433, 0.5092, 0.6932], ["O", 0.1677, 0.7657, 0.7862], ["O", 0.5234, 0.5197, 0.5859], ["O", 0.9648, 0.6591, 0.5506], ["O", 0.8061, 0.6074, 0.6088], ["Ho", 0.1518, 0.6759, 0.5452], ["Ho", 0.2038, 0.846, 0.6275], ["Ho", 0.7422, 0.7117, 0.6992], ["O", 0.4096, 0.9925, 0.4919], ["O", 0.7057, 0.8588, 0.6566], ["O", 0.7913, 0.4819, 0.8212], ["O", 0.2213, 0.1456, 0.5712], ["O", 0.0421, 0.9669, 0.6287], ["Ho", 0.723, 0.1226, 0.8843], ["O", 0.4362, 0.6748, 0.7632], ["O", 0.3307, 0.9876, 0.6367], ["O", 0.2979, 0.1249, 0.9405], ["O", 0.6243, 0.6438, 0.9786], ["O", 0.3194, 0.8239, 0.8665], ["Ho", 0.8687, 0.9616, 0.6619], ["O", 0.7196, 0.7153, 0.5038], ["O", 0.1207, 0.6378, 0.9688], ["O", 0.5594, 0.7861, 0.8285], ["O", 0.075, 0.242, 0.6827], ["Ho", 0.3638, 0.2906, 0.909], ["Ho", 0.9075, 0.4797, 0.564], ["O", 0.7132, 0.3287, 0.8865], ["O", 0.9427, 0.4386, 0.4883], ["O", 0.0559, 0.1923, 0.8209], ["O", 0.5295, 0.5319, 0.495], ["O", 0.7773, 0.4816, 0.9587], ["O", 0.784, 0.2525, 0.5011], ["O", 0.0968, 0.1091, 0.9777], ["O", 0.3752, 0.9768, 0.7786], ["O", 0.506, 0.2837, 0.9535], ["Ho", 0.2418, 0.0265, 0.5193], ["O", 0.8259, 0.1502, 0.6492], ["O", 0.039, 0.4438, 0.8084], ["O", 0.0189, 0.703, 0.8803], ["O", 0.4449, 0.2725, 0.5577], ["Ho", 0.7521, 0.5287, 0.8905], ["Ho", 0.9945, 0.5964, 0.6574], ["Ho", 0.6699, 0.4925, 0.633], ["Ho", 0.8651, 0.3193, 0.6812], ["O", 0.7802, 0.9523, 0.8477], ["O", 0.0452, 0.0431, 0.4942], ["Ho", 0.3893, 0.1628, 0.6147], ["O", 0.5442, 0.0344, 0.8744], ["Ho", 0.7671, 0.0212, 0.7819], ["O", 0.285, 0.4336, 0.9514], ["O", 0.3721, 0.7419, 0.6046], ["O", 0.609, 0.124, 0.4704], ["O", 0.5905, 0.0675, 0.7604], ["Ho", 0.216, 0.9368, 0.8171], ["O", 0.1597, 0.8747, 0.555], ["O", 0.8168, 0.9524, 0.5836], ["O", 0.0808, 0.559, 0.718], ["O", 0.1997, 0.8165, 0.6979], ["O", 0.2584, 0.9042, 0.9573], ["O", 0.2277, 0.5957, 0.8797], ["O", 0.9126, 0.1774, 0.8939], ["Ho", 0.4646, 0.6793, 0.5441], ["O", 0.8968, 0.3055, 0.7493], ["O", 0.2611, 0.3456, 0.6212], ["Ho", 0.1749, 0.7647, 0.9129], ["Ho", 0.0888, 0.6249, 0.8242], ["O", 0.2688, 0.5359, 0.797], ["Ho", 0.8442, 0.3084, 0.941], ["O", 0.9294, 0.7722, 0.6841], ["Ho", 0.9907, 0.2468, 0.5065], ["O", 0.8392, 0.5203, 0.691], ["Ho", 0.0476, 0.1671, 0.7506], ["O", 0.5652, 0.5441, 0.8524], ["Ho", 0.2529, 0.6456, 0.7357], ["Ho", 0.4607, 0.1177, 0.8163], ["O", 0.9089, 0.0079, 0.7334], ["Ho", 0.9921, 0.9791, 0.5639], ["O", 0.1425, 0.9974, 0.7546], ["Ho", 0.0312, 0.8361, 0.7397], ["O", 0.0754, 0.3622, 0.5519], ["O", 0.9438, 0.1655, 0.5658], ["O", 0.2002, 0.221, 0.4887], ["O", 0.461, 0.8874, 0.6987], ["O", 0.588, 0.7933, 0.5735], ["Ho", 0.741, 0.1476, 0.5901], ["O", 0.2987, 0.0848, 0.8553], ["O", 0.4345, 0.2963, 0.8438], ["Ho", 0.1027, 0.137, 0.8868], ["O", 0.7244, 0.1604, 0.9615], ["Ho", 0.5797, 0.3864, 0.5401], ["Ho", 0.7354, 0.6941, 0.8074], ["Ho", 0.7714, 0.764, 0.5699], ["Ho", 0.3791, 0.9717, 0.9062], ["Ho", 0.2706, 0.3497, 0.5439], ["O", 0.6924, 0.5881, 0.754], ["O", 0.1537, 0.6485, 0.6184], ["O", 0.1245, 0.6179, 0.4712], ["Ho", 0.1086, 0.4783, 0.9212], ["O", 0.7319, 0.1943, 0.819], ["O", 0.088, 0.9437, 0.8744], ["O", 0.3654, 0.3757, 0.4681], ["O", 0.3856, 0.1919, 0.6865], ["Ho", 0.4011, 0.646, 0.8362], ["Ho", 0.0767, 0.2486, 0.6119], ["O", 0.5847, 0.6172, 0.6739], ["O", 0.308, 0.7455, 0.4986], ["Ho", 0.6139, 0.3743, 0.8232]]}, "structure_after_r2scan": {"lattice_angstrom": [[11.361, 0.0, 0.0], [0.0, 11.361, 0.0], [0.0, 0.0, 31.74]], "sites_fractional": [["Ge", 0.982, 0.9709, 0.4481], ["Ge", 0.264, 0.2681, 0.443], ["Ge", 0.0085, 0.5132, 0.4496], ["Ge", 0.2379, 0.709, 0.4518], ["Ge", 0.4973, 0.0246, 0.4503], ["Ge", 0.7252, 0.2126, 0.4508], ["Ge", 0.4737, 0.4735, 0.4484], ["Ge", 0.77, 0.7675, 0.4587], ["Ge", 0.1201, 0.38, 0.402], ["Ge", 0.3747, 0.1277, 0.3994], ["Ge", 0.1306, 0.8628, 0.4071], ["Ge", 0.3734, 0.6155, 0.4022], ["Ge", 0.626, 0.3685, 0.4068], ["Ge", 0.8701, 0.1144, 0.4036], ["Ge", 0.6215, 0.8739, 0.4114], ["Ge", 0.8711, 0.6309, 0.4071], ["Ge", 0.9962, 0.2469, 0.3594], ["Ge", 0.2465, 0.996, 0.3593], ["Ge", 0.9994, 0.748, 0.3598], ["Ge", 0.2474, 0.4975, 0.3567], ["Ge", 0.5028, 0.2529, 0.3577], ["Ge", 0.7426, 0.9916, 0.3597], ["Ge", 0.5019, 0.751, 0.3612], ["Ge", 0.7494, 0.5001, 0.3612], ["Ge", 0.125, 0.125, 0.3132], ["Ge", 0.375, 0.375, 0.3132], ["Ge", 0.125, 0.625, 0.3132], ["Ge", 0.375, 0.875, 0.3132], ["Ge", 0.625, 0.125, 0.3132], ["Ge", 0.875, 0.375, 0.3132], ["Ge", 0.625, 0.625, 0.3132], ["Ge", 0.875, 0.875, 0.3132], ["Ge", 0.0, 0.0, 0.2685], ["Ge", 0.25, 0.25, 0.2685], ["Ge", 0.0, 0.5, 0.2685], ["Ge", 0.25, 0.75, 0.2685], ["Ge", 0.5, 0.0, 0.2685], ["Ge", 0.75, 0.25, 0.2685], ["Ge", 0.5, 0.5, 0.2685], ["Ge", 0.75, 0.75, 0.2685], ["Ge", 0.125, 0.375, 0.2237], ["Ge", 0.375, 0.125, 0.2237], ["Ge", 0.125, 0.875, 0.2237], ["Ge", 0.375, 0.625, 0.2237], ["Ge", 0.625, 0.375, 0.2237], ["Ge", 0.875, 0.125, 0.2237], ["Ge", 0.625, 0.875, 0.2237], ["Ge", 0.875, 0.625, 0.2237], ["Ge", 0.0, 0.25, 0.179], ["Ge", 0.25, 0.0, 0.179], ["Ge", 0.0, 0.75, 0.179], ["Ge", 0.25, 0.5, 0.179], ["Ge", 0.5, 0.25, 0.179], ["Ge", 0.75, 0.0, 0.179], ["Ge", 0.5, 0.75, 0.179], ["Ge", 0.75, 0.5, 0.179], ["Ge", 0.125, 0.125, 0.1342], ["Ge", 0.375, 0.375, 0.1342], ["Ge", 0.125, 0.625, 0.1342], ["Ge", 0.375, 0.875, 0.1342], ["Ge", 0.625, 0.125, 0.1342], ["Ge", 0.875, 0.375, 0.1342], ["Ge", 0.625, 0.625, 0.1342], ["Ge", 0.875, 0.875, 0.1342], ["Ge", 0.0013, 0.9971, 0.0877], ["Ge", 0.2557, 0.2424, 0.0921], ["Ge", 0.999, 0.5008, 0.0881], ["Ge", 0.252, 0.7495, 0.0872], ["Ge", 0.5, 0.9995, 0.0867], ["Ge", 0.7539, 0.2464, 0.0871], ["Ge", 0.4968, 0.5084, 0.0891], ["Ge", 0.7503, 0.7578, 0.0863], ["Ge", 0.1413, 0.3749, 0.0496], ["Ge", 0.3719, 0.1239, 0.0417], ["Ge", 0.1305, 0.8743, 0.0422], ["Ge", 0.3754, 0.629, 0.0374], ["Ge", 0.6241, 0.3815, 0.0472], ["Ge", 0.8784, 0.1173, 0.039], ["Ge", 0.6289, 0.8888, 0.0371], ["Ge", 0.8781, 0.6322, 0.0416], ["Ge", 0.0388, 0.2329, 0.0057], ["Ge", 0.2371, 0.0338, 0.9835], ["Ge", 0.024, 0.734, 0.9939], ["Ge", 0.3017, 0.4435, 0.0043], ["Ge", 0.4674, 0.2965, 0.0052], ["Ge", 0.7476, 0.0125, 0.9813], ["Ge", 0.5176, 0.7518, 0.9913], ["Ge", 0.7177, 0.5338, 0.0023], ["Ho", 0.3216, 0.5423, 0.6244], ["Ho", 0.551, 0.1986, 0.7134], ["Ho", 0.1903, 0.3444, 0.8127], ["O", 0.9089, 0.6813, 0.7823], ["Ho", 0.2401, 0.3148, 0.6947], ["O", 0.5552, 0.0637, 0.6155], ["O", 0.6969, 0.8222, 0.7556], ["O", 0.6553, 0.3131, 0.675], ["O", 0.1714, 0.306, 0.8827], ["O", 0.9782, 0.8238, 0.9525], ["O", 0.4914, 0.8173, 0.941], ["O", 0.7166, 0.3409, 0.5797], ["O", 0.8809, 0.8752, 0.4741], ["Ho", 0.8853, 0.3037, 0.8335], ["Ho", 0.5046, 0.8704, 0.6315], ["Ho", 0.885, 0.4943, 0.7562], ["Ho", 0.6165, 0.8355, 0.8849], ["O", 0.751, 0.7045, 0.8771], ["O", 0.9526, 0.3947, 0.6271], ["O", 0.7495, 0.9334, 0.9323], ["Ho", 0.5042, 0.8427, 0.7613], ["O", 0.9183, 0.4221, 0.8911], ["Ho", 0.2915, 0.9727, 0.7094], ["O", 0.5194, 0.3342, 0.7575], ["Ho", 0.8981, 0.8449, 0.8898], ["O", 0.0048, 0.3312, 0.9649], ["O", 0.2072, 0.2453, 0.7561], ["O", 0.2842, 0.5246, 0.5551], ["Ho", 0.5057, 0.5165, 0.7305], ["O", 0.3249, 0.4936, 0.6941], ["O", 0.1501, 0.7506, 0.7849], ["O", 0.5099, 0.5036, 0.5881], ["O", 0.9631, 0.6341, 0.5532], ["O", 0.7913, 0.5886, 0.6079], ["Ho", 0.1437, 0.6611, 0.5476], ["Ho", 0.1893, 0.8297, 0.6277], ["Ho", 0.7244, 0.6967, 0.6982], ["O", 0.3999, 0.9921, 0.4906], ["O", 0.6938, 0.8344, 0.6505], ["O", 0.7748, 0.4692, 0.8191], ["O", 0.2107, 0.132, 0.5718], ["O", 0.0254, 0.9429, 0.6278], ["Ho", 0.7103, 0.1088, 0.8818], ["O", 0.417, 0.6634, 0.7628], ["O", 0.3174, 0.9705, 0.6367], ["O", 0.3141, 0.113, 0.9416], ["O", 0.6219, 0.6393, 0.9779], ["O", 0.3017, 0.8087, 0.8648], ["Ho", 0.8555, 0.9436, 0.6608], ["O", 0.7248, 0.7133, 0.5061], ["O", 0.1091, 0.6284, 0.9658], ["O", 0.5427, 0.7709, 0.8276], ["O", 0.066, 0.2273, 0.6826], ["Ho", 0.3527, 0.2788, 0.9082], ["Ho", 0.8955, 0.4634, 0.5639], ["O", 0.7026, 0.3152, 0.8837], ["O", 0.9441, 0.4273, 0.4885], ["O", 0.0416, 0.1834, 0.8185], ["O", 0.5242, 0.5233, 0.4974], ["O", 0.7669, 0.4704, 0.9558], ["O", 0.7933, 0.2395, 0.4987], ["O", 0.1008, 0.112, 0.9758], ["O", 0.3579, 0.9608, 0.7774], ["O", 0.4973, 0.2948, 0.9521], ["Ho", 0.2332, 0.013, 0.5209], ["O", 0.8215, 0.133, 0.6488], ["O", 0.0207, 0.4321, 0.8061], ["O", 0.0012, 0.6907, 0.8782], ["O", 0.4324, 0.2573, 0.5604], ["Ho", 0.7424, 0.5141, 0.8875], ["Ho", 0.9764, 0.5837, 0.6561], ["Ho", 0.6604, 0.4724, 0.6346], ["Ho", 0.854, 0.3027, 0.6807], ["O", 0.7628, 0.9368, 0.8458], ["O", 0.0446, 0.0345, 0.4948], ["Ho", 0.3785, 0.145, 0.6157], ["O", 0.5299, 0.0185, 0.8721], ["Ho", 0.7513, 0.0053, 0.7803], ["O", 0.2674, 0.4183, 0.9511], ["O", 0.358, 0.7264, 0.6057], ["O", 0.6007, 0.1308, 0.4699], ["O", 0.5742, 0.0536, 0.7606], ["Ho", 0.1991, 0.92, 0.8151], ["O", 0.149, 0.8604, 0.5551], ["O", 0.8039, 0.9419, 0.5835], ["O", 0.0562, 0.5583, 0.7184], ["O", 0.1856, 0.8031, 0.6975], ["O", 0.2376, 0.899, 0.9543], ["O", 0.2081, 0.5827, 0.8777], ["O", 0.8989, 0.1645, 0.8911], ["Ho", 0.4478, 0.6612, 0.5462], ["O", 0.8863, 0.2928, 0.7479], ["O", 0.2492, 0.3291, 0.6219], ["Ho", 0.1564, 0.7531, 0.9098], ["Ho", 0.0706, 0.6118, 0.8225], ["O", 0.2497, 0.5226, 0.7953], ["Ho", 0.8321, 0.296, 0.9379], ["O", 0.9102, 0.7565, 0.683], ["Ho", 0.9891, 0.2332, 0.5077], ["O", 0.8202, 0.504, 0.6893], ["Ho", 0.0347, 0.1515, 0.7486], ["O", 0.5451, 0.5278, 0.8489], ["Ho", 0.2333, 0.6309, 0.7351], ["Ho", 0.4429, 0.1002, 0.8164], ["O", 0.8931, 0.9906, 0.7321], ["Ho", 0.9791, 0.9638, 0.5632], ["O", 0.1266, 0.9813, 0.7532], ["Ho", 0.0145, 0.8181, 0.7383], ["O", 0.0653, 0.3477, 0.5539], ["O", 0.9367, 0.149, 0.5661], ["O", 0.1966, 0.2147, 0.4896], ["O", 0.4488, 0.8699, 0.6983], ["O", 0.5688, 0.781, 0.5728], ["Ho", 0.7293, 0.1318, 0.5919], ["O", 0.2814, 0.0659, 0.8548], ["O", 0.4282, 0.2752, 0.8443], ["Ho", 0.085, 0.1244, 0.8813], ["O", 0.713, 0.1484, 0.9579], ["Ho", 0.5628, 0.3741, 0.5428], ["Ho", 0.7187, 0.6814, 0.8057], ["Ho", 0.7484, 0.7557, 0.5762], ["Ho", 0.3665, 0.9546, 0.9043], ["Ho", 0.2593, 0.3344, 0.5477], ["O", 0.6754, 0.5759, 0.7527], ["O", 0.1433, 0.633, 0.6204], ["O", 0.1198, 0.6126, 0.4722], ["Ho", 0.096, 0.4644, 0.9186], ["O", 0.723, 0.1788, 0.8169], ["O", 0.068, 0.9308, 0.8706], ["O", 0.3655, 0.3684, 0.4688], ["O", 0.375, 0.1755, 0.6865], ["Ho", 0.3842, 0.6332, 0.8342], ["Ho", 0.0638, 0.2346, 0.6125], ["O", 0.5688, 0.5965, 0.6737], ["O", 0.3042, 0.7334, 0.5005], ["Ho", 0.5968, 0.3592, 0.8225]]}, "definitions": "The barrier for holes is the channel's valence edge less the insulator's, and that for electrons is the insulator's conduction edge less the channel's. By our own rule, the glass's valence edge passes over one filled level for every 20 anions, which in oxides usually puts it 0.2 to 0.7 eV under the highest, and with nitrogen can put it further. Its conduction edge passes over up to as many empty levels that are spread over fewer than ten atoms.", "run_times": ["r²SCAN and HSE06 on the channel's crystal in our DFT code (8 atoms): 44 s on 16 vCPUs (Intel Xeon).", "melt, quench and vibrations of the glass with PET-MAD, 6 runs (95 atoms): 888 to 1,069 s each on 4 vCPUs (Intel Xeon).", "r²SCAN relaxation of the glass in our DFT code, 6 runs (95 atoms): 86 to 418 s each on 16 vCPUs (AMD EPYC).", "levels of the glass in our DFT code, once with HSE06 and twice with dielectric-dependent PBE0, 6 runs (95 atoms): 182 to 625 s each on 16 vCPUs (AMD EPYC, Intel Xeon).", "melt and quench of the insulator on the channel with PET-MAD, 10 runs (224 atoms): 903 to 1,505 s each on 16 vCPUs (AMD EPYC, Intel Xeon).", "r²SCAN relaxation of the stack in our DFT code, 10 runs (224 atoms): 329 to 1,108 s each on 16 vCPUs (AMD EPYC, Intel Xeon)."]}